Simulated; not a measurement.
{"formula": "EuCo2As2", "space_group": "I4/mmm", "property": "surface energy and work function", "of": {"face": "(0 0 1)", "terminations": ["As, with 2 Co at 1.15 Å beneath it as cut", "Eu, with As at 1.45 Å beneath it as cut"]}, "method": {"name": "r²SCAN on a slab", "program": "dft", "known_error": "In our r²SCAN tests on four faces of Fe and Ni, work functions were 0.25 to 1.0 eV too low, and Fe's mean surface energy matched measurement; other magnets' are untested."}, "notes": ["The slab was started in the crystal's magnetic order, and no other was tried at the face.", "The surface stress is rough: in our test on one face of a metal, it went from 0.8 to 1.9 N/m with the mesh and the thickness.", "The moments are sizes, for each element's outermost atoms, however deep those lie. Each is within a sphere whose radius is about 0.4 of its atom's shortest bond, so a change in that bond at the face changes the value by that alone.", "The cut breaks 24.7 Eu–As (3.19 Å) and 24.7 Eu–Co (3.29 Å) bonds per nm², for the two new faces together.", "The slab's two sides differ, so its energy and stress are their means, and any pair of numbers is in the order of the terminations.", "The slab is bare and stoichiometric. A learned potential (PET-OMat) chose its cut and starting positions, from which r²SCAN relaxed it, with its middle held. A reconstruction may have been missed, and no other thickness was tried.", "The remaining notes are on the crystal's structure and ground state.", "r²SCAN puts Eu's filled 4f levels too high, which narrows the gap of a compound of divalent Eu or closes it, and its volume can be 5% too small.", "r²SCAN can give a metal moments that are too large, or that the real one lacks, and can choose the wrong order."], "caution": "Some of these results are doubtful; see the notes after them.", "values": {"mean_surface_energy_J_per_m2": 1.01, "work_function_eV": [4.94, 2.5], "mean_tensile_surface_stress_averaged_over_directions_N_per_m": 0.9, "outer_atoms_move_out_from_slab_middle_A": [{"As": -0.04}, {"Eu": -0.25}], "moment_within_spheres_of_topmost_atoms_μB": [{"Co": 0.83, "Eu": 6.75}, {"Co": 1.17, "Eu": 6.82}], "their_moment_within_spheres_in_the_crystal_μB": [{"Co": 0.93, "Eu": 6.76}, {"Co": 0.93, "Eu": 6.76}]}, "structure": {"cell": {"a": 4.023, "c": 10.389}, "sites": [["Eu", "2a", 0, 0, 0], ["Co", "4d", 0, 0.5, 0.25], ["As", "4e", 0, 0, 0.3603]], "relaxed_in": "r²SCAN", "starting_structure": "a calculated one from the Materials Project", "slab": {"atoms": 10, "thickness_A": 10.4, "surface_cell": {"a": 4.02, "b": 4.02, "gamma": 90.0}}}, "ground_state": {"method": "r²SCAN", "program": "dft", "energy_above_hull_meV_per_atom": 0, "magnetic_order": "ferromagnetic"}, "notes_on_the_results": {"notes": ["Those differ slightly, which adds to the error of any difference between the runs, and can by itself fail a check.", "Another cut of this face gives 0.94 J/m²."]}, "run_times": {"this_property": ["The learned potential PET-OMat, first guess at the structure, which DFT may not use (5 atoms): 8 s on 4 vCPUs (AMD EPYC).", "The learned potential PET-OMat, screening and relaxations of candidate slabs, 3 runs (at most 96 atoms): from 28 s (1 face) to 93 s (12 faces) on 16 vCPUs, summing to 3.1 min.", "r²SCAN relaxation in a fixed cell, 4 runs (spin-polarised, cell with vacuum): from 32 s (10 atoms, 81 k-points, 8 steps) to 3.1 min (20 atoms, 45 k-points, 8 steps) on 16 vCPUs, summing to 5.5 min.", "r²SCAN single point, 9 runs (spin-polarised): from 23 s (5 atoms, 2,548 k-points) to 1.9 min (30 atoms, 70 k-points, cell with vacuum) on 16 vCPUs (AMD EPYC), summing to 9.9 min.", "r²SCAN single point (5 atoms, 2,450 k-points, spin-polarised): 2.5 min on 4 vCPUs (AMD EPYC).", "r²SCAN relaxation in a fixed cell (30 atoms, 36 k-points, spin-polarised, cell with vacuum, 6 steps): 18 min on 16 vCPUs (AMD EPYC).", "Together these used 9.9 vCPU-hours.", "These runs were for 5 cuts of its faces together."]}}